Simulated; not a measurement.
{"material": "amorphous SiO₂/largely crystalline HfO₂ with an oxide layer of 75% Mo and 25% Te", "family": "dipole layers between amorphous silica and largely crystalline hafnia", "design": {"dopant": "Te", "codopant": "Mo", "share": 75}, "added_cations_1e14_per_cm2": {"Mo": 5.44, "Te": 1.81}, "method": "Learned potentials made this structure. NEP89 quenched the two films, and PET-MAD relaxed them, and then, with every mass set to 25 u, melted the middle of the stack at 5000 K, held it at 3200 K for 4.5 ps, cooled it to 1400 K in 9 ps and then to 100 K, and relaxed it. r²SCAN at 500 eV (PAW, Γ point, dipole correction) then relaxed it for up to 12 steps, towards 0.12 eV/Å. Atoms tagged 0 stayed where the potentials put them, and those tagged 2 moved as one body. The undoped stacks' and crystalline oxides' values were calculated beforehand in the DFT code, with the same PAW files. A threshold shift is the vacuum step of a blank, which is the same stack with a layer of HfO₂, less this stack's.", "check_against_measurements": "This method missed its check: for six elements, differences between mean shifts were 0.32 V off, where 0.25 was allowed and predicting no change gives 0.44. That supports a large change's direction, and not its size. The other quantities are unchecked. No measured shift was compared for Mo. No measured shift was compared for Te.", "limits": "There is no silicon channel, gate metal or fixed charge, and the layer was put at the interface by hand. The potentials have no explicit long-range electrostatics. PET-MAD's energies favour large dipoles more than r²SCAN's do, so it probably exaggerates differences between layers. The slab's free faces can set its gap. The melt's height is fixed by an assumed volume for each oxide, which the added thickness mostly repeats.", "note": "This is one small glass. Its step scatters from glass to glass by 0.6 to 1.2 V, depending on the layer, so only the mean of many is a prediction. A state's shares are as the DFT code divides it among the atoms, and another division would give other shares.", "zero_of_the_shifts": "The blank only adds HfO₂ to HfO₂, which should shift nothing, yet its vacuum step lies 0.26 ± 0.05 V from that of the stack with no layer, for an unknown cause. So the zero of these shifts is unsure by about that much, and those from the blank were mostly more negative than the measured ones.", "threshold_shift_of_all_cells_V": {"mean": -0.479, "standard_error": 0.072, "cells": 123, "mean_from_the_stack_with_no_layer": -0.195}, "left_out_of_the_mean_because": "the gap was under 0.2 eV", "r2SCAN": {"vacuum_step_hafnia_less_silica_eV": -1.557, "slab_gap_eV": 0.035, "highest_filled_state_shares": {"O": 0.32, "Si": 0.01, "Hf": 0.01, "Mo": 0.63, "Te": 0.04}, "lowest_empty_state_shares": {"O": 0.39, "Si": 0.0, "Hf": 0.04, "Mo": 0.56, "Te": 0.0}, "threshold_shift_V": -0.014, "largest_force_left_eV_per_angstrom": 0.105, "dopants": {"Mo": {"effective_coordination_number": 4.01, "oxygen_bond_angstrom": 1.808, "share_of_its_oxygens_on_Si": 0.04, "share_of_its_oxygens_on_Hf": 0.61}, "Te": {"effective_coordination_number": 3.39, "oxygen_bond_angstrom": 1.936, "share_of_its_oxygens_on_Si": 0.33, "share_of_its_oxygens_on_Hf": 0.0}}, "Si_O_Si_bridges": 45, "oxygens_on_one_Si": 6, "O_O_bonds": 1}, "structure_from_the_learned_potentials": {"cell_angstrom": [10.5, 10.5, 31.0], "elements": "O Si Si O O Si Si O O Si O O O O O O Si Si O O O O O Si O O O O O Si O O Si Si Si O O O O O Si O Si O O Si O Si O O O O O O Si Si Si O Si O Si O O O O O Si Si Si O O O O O O O Hf O O Hf Hf O Hf O Hf O O Hf O O O Hf O O Hf O Hf O O Hf O O O O Hf O O O Hf Hf O O O Hf O Hf O Hf O O O Hf O Hf O Hf O O O Hf O O Hf O O Hf O Hf O O O Hf O O Mo O Mo O O Mo O O Te O O O O Mo O Mo O O O Te O O O O O O Mo O O O", "tags": "011101101001001000001100111100000101100011010011010001100011010011011000122121121211212112122221111211222212211222212111211221121211122122112122111111111111111111111111111111", "positions_angstrom": [[3.617, 1.126, 7.547], [0.246, 2.222, 11.471], [8.082, 1.043, 12.008], [8.046, 0.938, 10.391], [2.63, 7.328, 5.72], [6.859, 6.119, 11.978], [3.197, 1.864, 11.671], [6.095, 4.151, 5.957], [7.343, 7.339, 12.989], [1.507, 3.139, 6.343], [9.418, 0.23, 6.174], [0.845, 8.608, 12.57], [2.141, 4.634, 6.104], [0.182, 6.115, 6.166], [6.151, 3.044, 10.346], [10.441, 2.784, 6.01], [6.279, 2.517, 6.147], [1.749, 6.162, 6.496], [7.219, 9.412, 7.025], [8.988, 1.961, 8.097], [3.716, 0.495, 12.332], [9.476, 1.812, 12.415], [2.459, 2.173, 5.446], [8.832, 9.543, 7.126], [6.411, 4.636, 12.534], [4.296, 8.9, 10.853], [10.379, 6.609, 11.162], [5.744, 9.459, 13.014], [9.32, 8.074, 6.73], [2.61, 7.685, 8.815], [4.846, 8.746, 6.487], [6.202, 2.205, 7.746], [6.778, 5.261, 6.947], [7.213, 8.94, 13.406], [9.443, 6.507, 7.102], [0.101, 1.32, 10.129], [6.816, 1.936, 12.541], [1.699, 2.822, 7.938], [9.465, 6.393, 8.733], [7.808, 2.2, 5.695], [1.202, 7.438, 11.494], [5.553, 6.682, 11.218], [3.26, 8.761, 6.263], [1.833, 8.113, 10.175], [5.09, 1.649, 5.43], [9.194, 1.832, 6.472], [3.032, 1.673, 10.076], [4.322, 9.537, 12.315], [9.324, 9.931, 8.625], [7.972, 5.883, 10.86], [3.969, 6.852, 9.129], [2.619, 8.9, 7.741], [6.53, 4.688, 8.447], [8.637, 1.398, 15.601], [5.927, 3.181, 11.935], [3.077, 2.262, 8.574], [6.088, 8.315, 7.393], [6.265, 6.781, 6.903], [9.424, 5.764, 10.198], [1.688, 2.116, 12.218], [3.602, 1.123, 5.916], [4.3, 2.98, 12.156], [8.343, 5.433, 6.603], [1.749, 6.509, 8.103], [8.163, 10.008, 12.585], [2.26, 6.366, 12.158], [5.746, 3.326, 8.824], [9.249, 0.912, 9.3], [5.009, 7.654, 10.084], [5.972, 8.356, 9.026], [3.092, 10.142, 5.413], [4.138, 3.494, 8.674], [4.146, 2.802, 21.489], [0.183, 7.859, 23.563], [0.232, 9.61, 25.518], [6.587, 9.594, 21.928], [1.597, 9.609, 24.043], [9.966, 9.722, 16.325], [3.844, 9.965, 15.759], [6.846, 2.602, 24.062], [7.462, 6.104, 20.016], [5.435, 0.857, 23.573], [5.29, 0.799, 21.43], [1.331, 2.636, 21.956], [9.438, 4.353, 25.154], [4.052, 5.642, 21.607], [8.29, 9.606, 25.584], [7.711, 2.748, 20.263], [8.832, 7.532, 20.493], [7.958, 4.352, 23.775], [2.117, 4.603, 16.929], [6.846, 6.103, 24.061], [3.033, 9.607, 25.578], [8.292, 6.106, 25.584], [1.597, 2.608, 24.041], [1.058, 0.697, 19.674], [0.119, 7.969, 21.336], [8.793, 4.649, 20.644], [6.095, 0.529, 17.116], [6.849, 9.604, 24.057], [8.827, 10.186, 18.58], [0.446, 2.779, 14.653], [5.476, 2.602, 25.534], [5.431, 4.352, 23.575], [1.596, 6.109, 24.043], [2.712, 7.859, 23.759], [6.532, 6.116, 21.886], [7.961, 7.854, 23.77], [9.436, 7.855, 25.153], [0.194, 4.208, 21.323], [6.894, 0.87, 20.127], [5.432, 7.848, 23.575], [8.291, 2.602, 25.587], [9.438, 0.856, 25.152], [5.477, 6.1, 25.534], [0.438, 10.01, 18.133], [0.181, 4.357, 23.562], [2.75, 9.516, 20.094], [0.338, 6.448, 14.28], [6.393, 7.991, 19.938], [0.233, 2.608, 25.519], [7.874, 9.493, 20.272], [6.599, 2.653, 21.987], [4.179, 4.356, 25.156], [5.476, 9.604, 25.525], [7.842, 10.214, 16.652], [1.155, 3.849, 19.444], [2.715, 0.856, 23.757], [6.158, 4.258, 20.102], [4.18, 7.855, 25.156], [0.853, 6.083, 21.707], [0.747, 1.433, 17.003], [0.302, 0.892, 21.466], [2.71, 4.361, 23.76], [0.232, 6.106, 25.52], [4.185, 0.516, 17.701], [0.186, 0.862, 23.562], [4.181, 0.855, 25.154], [3.444, 7.716, 20.341], [9.43, 9.825, 21.444], [7.963, 0.855, 23.767], [5.016, 7.843, 21.505], [3.034, 2.607, 25.57], [3.034, 6.109, 25.575], [1.561, 3.272, 17.789], [1.616, 8.486, 15.489], [3.402, 8.368, 15.148], [4.109, 9.687, 21.724], [10.208, 3.729, 17.102], [10.408, 1.326, 15.329], [7.505, 9.177, 14.954], [3.422, 8.631, 13.363], [1.867, 5.45, 13.819], [7.282, 8.308, 17.427], [8.368, 5.747, 18.142], [0.811, 8.53, 19.523], [1.464, 9.574, 21.849], [5.665, 7.712, 17.784], [3.148, 6.396, 14.8], [8.49, 4.228, 17.212], [0.308, 3.851, 11.163], [0.509, 0.064, 14.139], [9.462, 2.295, 21.006], [10.497, 8.593, 14.33], [4.121, 0.675, 19.715], [5.743, 6.107, 18.485], [2.447, 9.889, 17.977], [4.665, 9.031, 18.396], [7.78, 4.412, 15.692], [7.711, 2.942, 18.227], [5.101, 4.265, 21.612], [4.822, 7.565, 16.142], [9.829, 4.158, 10.1], [3.089, 2.283, 17.699]]}, "structure_after_r2SCAN": {"cell_angstrom": [10.5, 10.5, 31.0], "elements": "O Si Si O O Si Si O O Si O O O O O O Si Si O O O O O Si O O O O O Si O O Si Si Si O O O O O Si O Si O O Si O Si O O O O O O Si Si Si O Si O Si O O O O O Si Si Si O O O O O O O Hf O O Hf Hf O Hf O Hf O O Hf O O O Hf O O Hf O Hf O O Hf O O O O Hf O O O Hf Hf O O O Hf O Hf O Hf O O O Hf O Hf O Hf O O O Hf O O Hf O O Hf O Hf O O O Hf O O Mo O Mo O O Mo O O Te O O O O Mo O Mo O O O Te O O O O O O Mo O O O", "tags": "011101101001001000001100111100000101100011010011010001100011010011011000122121121211212112122221111211222212211222212111211221121211122122112122111111111111111111111111111111", "positions_angstrom": [[3.617, 1.126, 7.547], [0.274, 2.126, 11.467], [8.094, 0.977, 12.032], [8.056, 0.892, 10.407], [2.63, 7.328, 5.72], [6.92, 6.032, 11.966], [3.227, 1.75, 11.671], [6.095, 4.151, 5.957], [7.326, 7.283, 12.957], [1.507, 3.139, 6.343], [9.418, 0.23, 6.174], [0.778, 8.467, 12.517], [2.141, 4.634, 6.104], [0.182, 6.115, 6.166], [6.157, 3.022, 10.338], [10.441, 2.784, 6.01], [6.279, 2.517, 6.147], [1.749, 6.162, 6.496], [7.219, 9.412, 7.025], [8.988, 1.961, 8.097], [3.738, 0.381, 12.304], [9.502, 1.741, 12.406], [2.459, 2.173, 5.446], [8.832, 9.543, 7.126], [6.416, 4.571, 12.542], [4.384, 8.757, 10.997], [10.575, 6.432, 11.073], [5.715, 9.386, 13.191], [9.32, 8.074, 6.73], [2.61, 7.685, 8.815], [4.846, 8.746, 6.487], [6.202, 2.205, 7.746], [6.778, 5.261, 6.947], [7.204, 8.862, 13.477], [9.443, 6.507, 7.102], [0.118, 1.254, 10.108], [6.839, 1.894, 12.536], [1.699, 2.822, 7.938], [9.465, 6.393, 8.733], [7.808, 2.2, 5.695], [1.307, 7.352, 11.48], [5.686, 6.512, 11.052], [3.26, 8.761, 6.263], [1.878, 8.125, 10.182], [5.09, 1.649, 5.43], [9.194, 1.832, 6.472], [3.049, 1.643, 10.063], [4.287, 9.389, 12.477], [9.324, 9.931, 8.625], [8.13, 5.739, 10.96], [3.969, 6.852, 9.129], [2.619, 8.9, 7.741], [6.53, 4.688, 8.447], [8.737, 1.141, 15.823], [5.937, 3.122, 11.936], [3.077, 2.262, 8.574], [6.088, 8.315, 7.393], [6.265, 6.781, 6.903], [9.516, 5.68, 10.172], [1.711, 2.018, 12.212], [3.602, 1.123, 5.916], [4.316, 2.886, 12.157], [8.343, 5.433, 6.603], [1.749, 6.509, 8.103], [8.119, 9.963, 12.642], [2.423, 6.314, 12.11], [5.746, 3.326, 8.824], [9.243, 0.901, 9.305], [5.044, 7.601, 10.094], [5.972, 8.356, 9.026], [3.092, 10.142, 5.413], [4.138, 3.494, 8.674], [4.166, 2.228, 21.595], [0.155, 7.278, 23.664], [0.204, 9.029, 25.619], [6.619, 9.027, 22.017], [1.57, 9.028, 24.144], [10.041, 9.439, 16.437], [3.982, 9.598, 15.92], [6.818, 2.021, 24.162], [7.46, 5.542, 20.063], [5.407, 0.276, 23.674], [5.311, 0.224, 21.529], [1.295, 2.05, 22.084], [9.41, 3.772, 25.254], [4.066, 5.097, 21.732], [8.262, 9.025, 25.684], [7.714, 2.184, 20.335], [8.849, 6.964, 20.546], [7.93, 3.771, 23.876], [2.282, 4.116, 17.157], [6.818, 5.522, 24.162], [3.005, 9.026, 25.678], [8.264, 5.525, 25.684], [1.569, 2.027, 24.141], [1.138, 0.176, 19.822], [0.114, 7.409, 21.394], [8.789, 4.081, 20.751], [6.199, 0.143, 17.309], [6.822, 9.023, 24.158], [8.967, 9.834, 18.767], [0.563, 2.446, 14.807], [5.448, 2.021, 25.635], [5.403, 3.771, 23.676], [1.568, 5.528, 24.144], [2.684, 7.278, 23.86], [6.553, 5.531, 21.981], [7.933, 7.273, 23.871], [9.408, 7.274, 25.254], [0.184, 3.638, 21.416], [6.905, 0.308, 20.225], [5.404, 7.267, 23.675], [8.263, 2.021, 25.688], [9.41, 0.274, 25.253], [5.449, 5.52, 25.635], [0.527, 9.548, 18.226], [0.153, 3.776, 23.663], [2.779, 8.968, 20.209], [0.474, 6.158, 14.119], [6.402, 7.394, 20.063], [0.206, 2.027, 25.62], [7.888, 8.919, 20.296], [6.617, 2.087, 22.082], [4.152, 3.775, 25.256], [5.448, 9.024, 25.625], [7.942, 9.86, 16.801], [1.233, 3.335, 19.634], [2.687, 0.275, 23.858], [6.164, 3.698, 20.169], [4.152, 7.274, 25.256], [0.837, 5.519, 21.831], [0.954, 1.004, 17.137], [0.271, 0.313, 21.558], [2.683, 3.78, 23.86], [0.204, 5.525, 25.621], [4.29, -0.014, 17.819], [0.158, 0.281, 23.662], [4.153, 0.274, 25.255], [3.48, 7.163, 20.39], [9.41, 9.237, 21.536], [7.935, 0.274, 23.868], [5.03, 7.253, 21.582], [3.006, 2.026, 25.671], [3.006, 5.528, 25.676], [1.714, 2.774, 17.981], [1.672, 8.16, 15.458], [3.58, 8.012, 15.257], [4.125, 9.097, 21.856], [10.353, 3.227, 17.262], [10.493, 1.01, 15.499], [7.588, 9.001, 15.022], [3.307, 8.561, 13.449], [2.032, 5.254, 13.678], [7.487, 8.014, 17.683], [8.568, 5.243, 18.269], [0.83, 8.015, 19.622], [1.453, 9.003, 21.971], [5.85, 7.226, 17.747], [3.295, 6.068, 14.786], [8.638, 3.743, 17.321], [0.358, 3.746, 11.088], [0.457, -0.174, 14.2], [9.462, 1.731, 21.084], [10.638, 8.32, 14.341], [4.175, 0.082, 19.858], [5.948, 5.576, 18.406], [2.524, 9.356, 18.13], [4.803, 8.508, 18.407], [7.988, 4.021, 15.789], [7.781, 2.486, 18.317], [5.119, 3.708, 21.696], [5.24, 7.216, 16.044], [9.943, 4.077, 9.992], [3.233, 1.808, 17.984]]}, "run_times": ["melt and quench of 2 cells with the learned potential PET-MAD, 64 runs (174 atoms): 2,649 to 7,517 s each on 4 vCPUs (AMD EPYC, Intel Xeon).", "r²SCAN relaxation, 128 runs (174 atoms): 119 to 996 s each on 16 vCPUs (AMD EPYC, Intel Xeon).", "HSE06 single point, 4 runs (174 atoms): 611 to 1,104 s each on 16 vCPUs (AMD EPYC, Intel Xeon)."]}